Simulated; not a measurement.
{"formula": "NaBa3RuIrO9", "space_group": "P6_3mc", "property": "magnetic ordering temperature, exchange couplings and magnons", "method": {"name": "r²SCAN linear response, with a classical Monte Carlo", "program": "The DFT code and UppASD 6.0.2", "known_error": "On insulators it came within a fifth of the measured ordering temperature for 10 of 16 in our first test, but within a quarter for only 3 of 11 in a second, where it gave 0.5 to 5 times the measured one."}, "notes": ["The spins are turned slightly, with all the electrons free to relax, and the energy is mapped on E = −Σ J e·e over pairs of unit vectors, so a positive J favours parallel spins.", "The response is on a k-mesh of 108 points, with 312 empty bands and a smearing of 0.05 eV.", "The Curie–Weiss temperature is much rougher than an ordering temperature, and can have the wrong sign where couplings compete.", "A coupling's neighbours are the number of such pairs that an atom of its first site has, on average.", "With the same couplings, quantum spins S would have mean-field and Curie–Weiss temperatures (S + 1)/S times as large as these classical ones.", "An element's sites are numbered as they come in the structure.", "The values leave out spin–orbit coupling.", "The remaining notes are on the crystal's structure and ground state.", "The magnetic orders were compared without spin–orbit coupling, which is strong on Ru and Ir, and can change which is lowest.", "r²SCAN can choose the wrong magnetic order, or give one to a crystal that really has none."], "caution": "The crystal's structure or ground state is in some doubt; see the notes after the results.", "values": {"curie_temperature_K": 103, "mean_field_temperature_K": 303, "curie_weiss_temperature_K": -397, "model_keeps_the_order": true, "magnon_bandwidth_meV": 71, "mean_spins_with_what_they_induce_μB": {"Ru": 2.66, "Ir": 2.66}, "chief_couplings": [{"pair": "Ru–Ir", "distance_Å": 2.73, "neighbours": 1, "spins": "opposed", "J_meV": -49.3}, {"pair": "Ru–Ir", "distance_Å": 5.66, "neighbours": 3, "spins": "opposed", "J_meV": -13.1}, {"pair": "Ru–Ir", "distance_Å": 6.48, "neighbours": 6, "spins": "opposed", "J_meV": -0.32}, {"pair": "Ru–Ru", "distance_Å": 5.88, "neighbours": 6, "spins": "parallel", "J_meV": -1.6}, {"pair": "Ir–Ir", "distance_Å": 5.88, "neighbours": 6, "spins": "parallel", "J_meV": -3.1}]}, "structure": {"cell": {"a": 5.878, "c": 14.514}, "sites": [["Na", "2a", 0, 0, 0], ["Ba", "2a", 0, 0, 0.2477], ["Ba", "2b", "1/3", "2/3", 0.0886], ["Ba", "2b", "1/3", "2/3", 0.4129], ["Ru", "2b", "1/3", "2/3", 0.6546], ["Ir", "2b", "1/3", "2/3", 0.8425], ["O", "6c", 0.1777, 0.8223, 0.5887], ["O", "6c", 0.1784, 0.8216, 0.9117], ["O", "6c", 0.4833, 0.5167, 0.7521]], "relaxed_in": "r²SCAN", "starting_structure": "a calculated one from the Materials Project"}, "ground_state": {"method": "r²SCAN", "program": "dft", "energy_above_hull_meV_per_atom": 0, "magnetic_order": "ferrimagnetic"}, "notes_on_the_results": {"notes": ["In this calculation it is an insulator. The moments on O1 (0.21 μB) and O2 (0.27 μB) count as induced, and not as spins.", "All of one atom's couplings add up to: Ru +82.0, Ir +74.4 meV. In such a sum each counts as positive where it favours this order. The model fades them out between 7 and 14 Å, and each sum is of the faded ones, though the chief couplings are given whole. In the model, parallel spins lie 90 meV per spin above this order, with the structure held.", "In the model this order is stable against every small turn, so no spiral, canting or other order lies lower.", "The magnons are from linear spin-wave theory without anisotropy, and long waves travel at 39 km/s in the fastest direction and 5.8 in the slowest.", "Moments on 4d and 5d elements, here Ir and Ru, often shrink when they're turned far, which this model leaves out. Of the insulators on which we first tested this response against measurement, only one had such spins.", "The remaining notes are on the crystal's structure and ground state.", "Without a U, the gap in r²SCAN of a compound with moments on an open d shell can be several times too narrow."]}, "run_times": {"this_property": ["r²SCAN single point (30 atoms, 50 k-points, spin-polarised, light settings): 21 s on 4 vCPUs (AMD EPYC).", "r²SCAN single point with exchange couplings (30 atoms, 108 k-points, spin-polarised): 17 min on 16 vCPUs (Intel Xeon).", "UppASD, classical Heisenberg Monte Carlo temperature scan with the model's ground state and spin waves (4 spins and 196 couplings per cell, supercells of some thousands of spins): 19 s on 16 vCPUs (AMD EPYC).", "Together these used 4.7 vCPU-hours."]}}